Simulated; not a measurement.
{"formula": "Mn5Si3O12", "space_group": "I4_1/a", "property": "magnetic ground state among collinear orders", "method": {"name": "r²SCAN+U (U = 1.7 eV on Mn)", "program": "dft", "known_error": "On oxides and halides with a U in our tests, it told rightly whether a magnet has a net moment or is an antiferromagnet in 158 of 184, missed measured ordered moments by 0.3 μB on average, and gave an order to 10 of 11 that really have none. Its competing phases and elements may have used any of our builds. Put on one zero, their energies agreed within 0.13 meV per atom in nine of ten, but about one magnetic run in fifty ended in another state."}, "notes": ["The moments are spins alone, and a site's is that within a sphere whose radius is about 0.4 of its atom's shortest bond.", "A label such as Mn1 counts that element's sites, in the structure's order.", "The measured crystal that matches it was made under high pressure, and may be only metastable at normal pressure.", "In our tests on oxides of divalent Mn or Ni, the gap in r²SCAN with a U was mostly too narrow, by up to 1.8 eV.", "With a U, an order of the d orbitals can distort a crystal far more than it really does."], "caution": "Some of these results are doubtful; see the notes after them.", "structure": {"origin_choice": 2, "cell": {"a": 11.811, "c": 11.895}, "sites": [["Mn", "8c", 0, 0, 0], ["Mn", "8d", 0, 0, 0.5], ["Mn", "8e", 0, 0.25, 0.3722], ["Mn", "16f", 0.126, 0.0019, 0.7512], ["Si", "4a", 0, 0.25, 0.125], ["Si", "4b", 0, 0.25, 0.625], ["Si", "16f", 0.1244, 0.4956, 0.7598], ["O", "16f", 0.035, 0.0495, 0.33], ["O", "16f", 0.0362, 0.4421, 0.8535], ["O", "16f", 0.0466, 0.153, 0.0385], ["O", "16f", 0.0532, 0.3426, 0.5354], ["O", "16f", 0.1485, 0.0409, 0.5444], ["O", "16f", 0.1677, 0.4676, 0.0624]], "relaxed_in": "r²SCAN+U (U = 1.7 eV on Mn)", "starting_structure": "a measured one from the Crystallography Open Database"}, "values": {"magnetic_order": "ferromagnetic", "kind_of_order_is_decided_in_this_method": false, "net_moment_μB_per_formula_unit": 23.0, "magnetisation_T": 1.29, "site_moments_μB": {"Mn1": 3.37, "Mn2": 3.35, "Mn3": 4.4, "Mn4": 4.33, "O6": 0.09, "O4": 0.04, "O1": 0.07}, "list_of_orders": [{"order": "parallel spins", "energy_meV_per_magnetic_atom": 0}, {"order": "spins opposed in none of the Mn2–Mn4 pairs at 3.28 Å, none of the Mn1–Mn3 pairs at 3.29 Å, half of the Mn1–Mn4 pairs at 3.31 Å and none of the Mn2–Mn3 pairs at 3.32 Å", "energy_meV_per_magnetic_atom": 0.4}, {"order": "spins opposed in none of the Mn2–Mn4 pairs at 3.28 Å, half of the Mn1–Mn3 pairs at 3.29 Å, none of the Mn1–Mn4 pairs at 3.31 Å and half of the Mn2–Mn3 pairs at 3.32 Å", "energy_meV_per_magnetic_atom": 1.1}, {"order": "spins opposed in all of the Mn2–Mn4 pairs at 3.28 Å, none of the Mn1–Mn3 pairs at 3.29 Å, half of the Mn1–Mn4 pairs at 3.31 Å and none of the Mn2–Mn3 pairs at 3.32 Å", "energy_meV_per_magnetic_atom": 2.1}]}, "ground_state": {"method": "r²SCAN+U", "program": "dft", "energy_above_hull_meV_per_atom": 40}, "notes_on_the_results": {"notes": ["By their coarse meshes of k-points, the list's energies can be several meV off.", "The crystal's relaxation began in space group Ia-3d with 80 atoms in the primitive cell, and didn't keep that symmetry.", "The magnetic order is undecided, since the lowest states are too close to rank with confidence. One of them has opposed spins and no net moment, and the values are for another.", "This is the lowest state found from 85 collinear starts. The list's distances and energies, per Mn, are from rougher runs with fewer k-points, on the structure relaxed from parallel spins. With the full k-points, and relaxed only where that promised a gain, the best other state lies 0.4 meV per Mn higher. The gap depends on the order: in r²SCAN+U and on the same k-points, another state, with opposed spins and no net moment, has a gap that is 0.17 eV wider. The list leaves out further states, from +1.2 up.", "The electrons with a U may settle in several states, and this is the lowest that a search found in this cell. The orbitals with a U have less symmetry than the starting structure, and the atoms were free to follow. A run that starts from free atoms' orbitals, with high parallel spins, ends instead in a metal. That lies 8 meV per atom above the lowest state that a search of the orbitals finds, with both on a starting guess that a learned potential had relaxed and DFT hadn't."]}}